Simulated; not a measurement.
{"series": "Ions by the loss of X from CBrIX, in the gas", "what_changes": "the ligand X", "about": "These values are gathered from the members' own records, and the series may have further members that aren't given here. A pair of members is compared in the methods that have both. The methods disagree on it if two put it in opposite orders, each by more than any stated margin, and it's otherwise too close to tell if one is within that margin. Signs are counted likewise. A percentage is null where the mean size is within the margin. Agreement between methods doesn't show that they're right.", "quantities": [{"quantity": "the threshold at 0 K of dissociative attachment, with the electron on what is lost, in eV", "methods_and_checks": ["A threshold is the least energy that an electron has to bring for the parts at rest, with no barrier or resonance calculated, and a negative one means that the step gives out energy. Single points in PySCF, in a triple-zeta basis with diffuse functions (quadruple zeta for CCSD(T)), on ωB97X-D3(BJ) structures, with a shared spin–orbit shift and, unless the value is vertical, zero-point energy. A member may never have been made. Each ion has the lowest form that any start reached. Other isomers weren't searched for, and may lie lower. Thresholds of attachment aren't checked against measurements."], "members": [{"member": "e⁻ + CHBrI → CBrI + H⁻ (X = H)", "ωB97M-V": 3.07, "PBE0-D3(BJ)": 3.31, "r²SCAN-D4": 3.17, "B2GP-PLYP-D3(BJ)": 3.3, "CCSD(T)": 3.02}, {"member": "e⁻ + CFBrI → CBrI + F⁻ (X = F)", "ωB97M-V": 0.99, "PBE0-D3(BJ)": 1.19, "r²SCAN-D4": 1.16, "B2GP-PLYP-D3(BJ)": 0.92, "CCSD(T)": 0.82}, {"member": "e⁻ + CClBrI → CBrI + Cl⁻ (X = Cl)", "ωB97M-V": -0.5, "PBE0-D3(BJ)": -0.28, "r²SCAN-D4": -0.41, "B2GP-PLYP-D3(BJ)": -0.45, "CCSD(T)": -0.6}], "agreement": {"margin": 0.05, "all methods": {"on_each_member's_sign": {"agree": 3, "disagree": 0}, "on_each_pair's_order": {"agree": 3, "disagree": 0}}, "PBE0-D3(BJ) against ωB97M-V": {"on_each_member's_sign": {"agree": 3, "disagree": 0}, "on_each_pair's_order": {"agree": 3, "disagree": 0}, "mean_difference": 0.22, "mean_absolute_difference_as_percent_of_the_mean_size": 14.5, "mean_absolute_difference_in_changes_between_members_as_percent_of_their_mean_size": 1.1}, "r²SCAN-D4 against ωB97M-V": {"on_each_member's_sign": {"agree": 3, "disagree": 0}, "on_each_pair's_order": {"agree": 3, "disagree": 0}, "mean_difference": 0.12, "mean_absolute_difference_as_percent_of_the_mean_size": 7.9, "mean_absolute_difference_in_changes_between_members_as_percent_of_their_mean_size": 2.2}, "B2GP-PLYP-D3(BJ) against ωB97M-V": {"on_each_member's_sign": {"agree": 3, "disagree": 0}, "on_each_pair's_order": {"agree": 3, "disagree": 0}, "mean_difference": 0.07, "mean_absolute_difference_as_percent_of_the_mean_size": 7.7, "mean_absolute_difference_in_changes_between_members_as_percent_of_their_mean_size": 8.4}, "CCSD(T) against ωB97M-V": {"on_each_member's_sign": {"agree": 3, "disagree": 0}, "on_each_pair's_order": {"agree": 3, "disagree": 0}, "mean_difference": -0.107, "mean_absolute_difference_as_percent_of_the_mean_size": 7.0, "mean_absolute_difference_in_changes_between_members_as_percent_of_their_mean_size": 3.4}}}, {"quantity": "the threshold at 0 K of dissociative ionisation, in eV", "methods_and_checks": ["A threshold is the least energy that an electron has to bring for the parts at rest, with no barrier or resonance calculated, and a negative one means that the step gives out energy. Single points in PySCF, in a triple-zeta basis with diffuse functions (quadruple zeta for CCSD(T)), on ωB97X-D3(BJ) structures, with a shared spin–orbit shift and, unless the value is vertical, zero-point energy. A member may never have been made. Each ion has the lowest form that any start reached. Other isomers weren't searched for, and may lie lower. The check that follows covers only the members that are marked as within it. On 16 measured thresholds of dissociative ionisation (of halomethanes, three hydrides and three carbonyls), ωB97M-V is off by a mean of 0.25 eV (2.1%), which passes the limit of 3% that was set beforehand, as do its trends."], "members": [{"member": "e⁻ + CHBrI → CBrI⁺ + H + 2 e⁻ (X = H)", "ωB97M-V": 12.3, "PBE0-D3(BJ)": 12.18, "r²SCAN-D4": 12.09, "B2GP-PLYP-D3(BJ)": 12.1, "CCSD(T)": 12.21}, {"member": "e⁻ + CFBrI → CBrI⁺ + F + 2 e⁻ (X = F)", "ωB97M-V": 12.79, "PBE0-D3(BJ)": 12.7, "r²SCAN-D4": 12.69, "B2GP-PLYP-D3(BJ)": 12.57, "CCSD(T)": 12.63}, {"member": "e⁻ + CClBrI → CBrI⁺ + Cl + 2 e⁻ (X = Cl)", "ωB97M-V": 11.55, "PBE0-D3(BJ)": 11.53, "r²SCAN-D4": 11.41, "B2GP-PLYP-D3(BJ)": 11.36, "CCSD(T)": 11.39}], "agreement": {"margin": 0.05, "all methods": {"on_each_member's_sign": {"agree": 3, "disagree": 0}, "on_each_pair's_order": {"agree": 3, "disagree": 0}}, "PBE0-D3(BJ) against ωB97M-V": {"on_each_member's_sign": {"agree": 3, "disagree": 0}, "on_each_pair's_order": {"agree": 3, "disagree": 0}, "mean_difference": -0.0767, "mean_absolute_difference_as_percent_of_the_mean_size": 0.6, "mean_absolute_difference_in_changes_between_members_as_percent_of_their_mean_size": 8.1}, "r²SCAN-D4 against ωB97M-V": {"on_each_member's_sign": {"agree": 3, "disagree": 0}, "on_each_pair's_order": {"agree": 3, "disagree": 0}, "mean_difference": -0.15, "mean_absolute_difference_as_percent_of_the_mean_size": 1.2, "mean_absolute_difference_in_changes_between_members_as_percent_of_their_mean_size": 8.9}, "B2GP-PLYP-D3(BJ) against ωB97M-V": {"on_each_member's_sign": {"agree": 3, "disagree": 0}, "on_each_pair's_order": {"agree": 3, "disagree": 0}, "mean_difference": -0.203, "mean_absolute_difference_as_percent_of_the_mean_size": 1.7, "mean_absolute_difference_in_changes_between_members_as_percent_of_their_mean_size": 2.4}, "CCSD(T) against ωB97M-V": {"on_each_member's_sign": {"agree": 3, "disagree": 0}, "on_each_pair's_order": {"agree": 3, "disagree": 0}, "mean_difference": -0.137, "mean_absolute_difference_as_percent_of_the_mean_size": 1.1, "mean_absolute_difference_in_changes_between_members_as_percent_of_their_mean_size": 5.6}}}, {"quantity": "the threshold at 0 K of dissociative attachment, with the electron on what remains, in eV", "methods_and_checks": ["A threshold is the least energy that an electron has to bring for the parts at rest, with no barrier or resonance calculated, and a negative one means that the step gives out energy. Single points in PySCF, in a triple-zeta basis with diffuse functions (quadruple zeta for CCSD(T)), on ωB97X-D3(BJ) structures, with a shared spin–orbit shift and, unless the value is vertical, zero-point energy. A member may never have been made. Each ion has the lowest form that any start reached. Other isomers weren't searched for, and may lie lower. Thresholds of attachment aren't checked against measurements."], "members": [{"member": "e⁻ + CHBrI → CBrI⁻ + H (X = H)", "ωB97M-V": 1.77, "PBE0-D3(BJ)": 1.71, "r²SCAN-D4": 1.61, "B2GP-PLYP-D3(BJ)": 1.71, "CCSD(T)": 1.67}, {"member": "e⁻ + CFBrI → CBrI⁻ + F (X = F)", "ωB97M-V": 2.26, "PBE0-D3(BJ)": 2.23, "r²SCAN-D4": 2.2, "B2GP-PLYP-D3(BJ)": 2.17, "CCSD(T)": 2.09}, {"member": "e⁻ + CClBrI → CBrI⁻ + Cl (X = Cl)", "ωB97M-V": 1.02, "PBE0-D3(BJ)": 1.06, "r²SCAN-D4": 0.92, "B2GP-PLYP-D3(BJ)": 0.96, "CCSD(T)": 0.86}], "agreement": {"margin": 0.05, "all methods": {"on_each_member's_sign": {"agree": 3, "disagree": 0}, "on_each_pair's_order": {"agree": 3, "disagree": 0}}, "PBE0-D3(BJ) against ωB97M-V": {"on_each_member's_sign": {"agree": 3, "disagree": 0}, "on_each_pair's_order": {"agree": 3, "disagree": 0}, "mean_difference": -0.0167, "mean_absolute_difference_as_percent_of_the_mean_size": 2.6, "mean_absolute_difference_in_changes_between_members_as_percent_of_their_mean_size": 8.1}, "r²SCAN-D4 against ωB97M-V": {"on_each_member's_sign": {"agree": 3, "disagree": 0}, "on_each_pair's_order": {"agree": 3, "disagree": 0}, "mean_difference": -0.107, "mean_absolute_difference_as_percent_of_the_mean_size": 6.3, "mean_absolute_difference_in_changes_between_members_as_percent_of_their_mean_size": 8.1}, "B2GP-PLYP-D3(BJ) against ωB97M-V": {"on_each_member's_sign": {"agree": 3, "disagree": 0}, "on_each_pair's_order": {"agree": 3, "disagree": 0}, "mean_difference": -0.07, "mean_absolute_difference_as_percent_of_the_mean_size": 4.2, "mean_absolute_difference_in_changes_between_members_as_percent_of_their_mean_size": 2.4}, "CCSD(T) against ωB97M-V": {"on_each_member's_sign": {"agree": 3, "disagree": 0}, "on_each_pair's_order": {"agree": 3, "disagree": 0}, "mean_difference": -0.143, "mean_absolute_difference_as_percent_of_the_mean_size": 8.5, "mean_absolute_difference_in_changes_between_members_as_percent_of_their_mean_size": 5.6}}}]}